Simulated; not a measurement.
{"formula": "Cs3Ba(AsO4)2", "space_group": "C2/m", "property": "refractive index and optical absorption", "method": {"name": "r²SCAN by independent particles, moved to HSE06's gap, without excitons, local fields, phonons or spin–orbit coupling", "program": "dft", "known_error": "We have no test on magnets, and in our tests on 54 other crystals with direct gaps over 1.2 eV, it missed the refractive index measured below the gap by 3% on average."}, "notes": ["In a magnet one shift for all transitions is crude, and those within an ion's own shell, which colour many such crystals, are missing. Local fields, which are strong in a molecule or a molecular ion, would lower the index most along its bonds, and can halve the birefringence.", "The onsets share the error of HSE06's gap. We have no test on such magnets, and in our tests on 44 magnetic insulators of 3d metals HSE06 missed the measured gap by 0.7 eV on average.", "Coordinates of k are in the reciprocal axes of the conventional cell.", "The remaining notes are on the crystal's structure and ground state.", "Where the moments lie on non-metals, the gap in r²SCAN can be far narrower than a hybrid functional's.", "r²SCAN can choose the wrong magnetic order, or give one to a crystal that really has none."], "caution": "The crystal's structure or ground state is in some doubt; see the notes after the results.", "structure": {"cell": {"a": 11.137, "b": 6.405, "c": 8.202, "beta": 98.84}, "sites": [["Cs", "2a", 0, 0, 0], ["Cs", "4i", 0.3226, 0, 0.3038], ["Ba", "2c", 0, 0, 0.5], ["As", "4i", 0.3569, 0, 0.7611], ["O", "4i", 0.2034, 0, 0.7229], ["O", "4i", 0.394, 0, 0.9731], ["O", "8j", 0.0872, 0.2842, 0.319]], "relaxed_in": "r²SCAN", "starting_structure": "a calculated one from the Alexandria database"}, "values": {"refractive_index_at_long_wavelengths": 1.79, "electronic_permittivity": 3.2, "refractive_index_at_589_nm": 2.0, "refractive_index_at_589_nm_by_polarisation": {"along b": 1.7, "at 21° from c": 1.72, "at 29° from a": 2.48}, "birefringence_at_long_wavelengths": 0.306, "birefringence_at_589_nm": 0.777, "abbe_number": null, "onset_of_direct_absorption_at_1_per_μm_eV": 2.48, "onset_above_band_gap_eV": 0.05, "onset_of_direct_absorption_at_10_per_μm_eV": 2.48, "direct_absorption_at_589_nm_per_μm": 0, "efficiency_of_an_ideal_solar_cell_0.5_μm_thick_by_direct_absorption_percent": 11.4}, "ground_state": {"method": "r²SCAN", "program": "dft", "energy_above_hull_meV_per_atom": 61, "magnetic_order": "ferromagnetic", "kind_of_order_is_decided_in_this_method": false}, "notes_on_the_results": {"notes": ["Every transition is moved up by 0.98 eV, which makes the least direct gap 2.48 eV, as in HSE06. The band gap in HSE06 is 2.43 eV, and without phonons nothing is absorbed between the two.", "The transition across r²SCAN's least direct gap, at the zone-boundary point k = (0.5, 0.5, 0), is weak: its Kane energy 2|p|²/m is 0.52 eV, as a mean over polarisations. That is summed over the 2 transitions within about 0.03 eV of the lowest. No transition at that point up to 3.0 eV higher has a mean Kane energy of 1 eV. But absorption is strong just above that gap, so the transition across the least direct gap doesn't describe the edge.", "Some polarisation reaches 1 per μm at 2.48 eV, and each has done so by 3.21 eV. But they don't all reach it at once until 6.73 eV.", "Up to 9 eV, the mean ε₂, smoothed by 0.1 eV, has peaks of 4.1 at 2.6 eV, 1.1 at 3.4 eV and 3.9 at 8.2 eV.", "The mean index rises by 0.1955 from 656 to 486 nm, for an Abbe number of 5.1, which doesn't count, since the crystal absorbs at or near those wavelengths.", "Sunlight (AM1.5G) offers 7.2 mA/cm² above the band gap of 2.43 eV, of which a film 500 nm thick on a mirror, with no reflection at its front, absorbs 5.9 by direct transitions. With only the radiative loss of a perfect absorber with that gap, a film's efficiency would be 11.4%.", "The remaining notes are on the crystal's structure and ground state.", "The crystal's relaxation began in space group P-3m1 with 14 atoms in the primitive cell, and didn't keep that symmetry.", "The magnetic order is undecided, since the lowest states are too close to rank with confidence.", "The gap depends on the order: in r²SCAN and on the same k-points, another state, with opposed spins and no net moment, has a gap that is 0.08 eV wider."]}, "run_times": {"this_property": ["HSE06 single point with band energies (14 atoms, 30 k-points, bands at 5 k-points, spin-polarised): 48 s on 16 vCPUs (Intel Xeon).", "r²SCAN single point with independent-particle optics (14 atoms, 144 k-points, 72-point k-mesh for the optics, 119 bands, k·p interpolation between the k-points, spin-polarised): 59 s on 16 vCPUs (Intel Xeon).", "r²SCAN single point with independent-particle optics (14 atoms, 144 k-points, 1 k-point for the optics, 28 empty bands, spin-polarised): 40 s on 16 vCPUs (Intel Xeon).", "Together these used 39 vCPU-minutes."]}}